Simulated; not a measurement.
{"title": "A matched pair for the selective deposition of HfO₂: HfCl₄, with triazole as the inhibitor, on Cu(111) and on SiO₂", "precursor": "HfCl₄ [hafnium tetrachloride]", "inhibitor": "triazole [1,2,4-triazole]", "co-reactant": "H₂O [water]", "series": ["Selective deposition: HfCl₄ [hafnium tetrachloride], after each inhibitor, on two surfaces. The first is bare Cu(111), and the second is amorphous SiO₂ with 4.1 OH per nm²"], "method": "Plane-wave PAW DFT, on periodic slabs. Learned potentials quenched any glass and proposed the poses and paths, and r²SCAN+rVV10 refined the lowest, so it gives the structures, bond lengths and charges. The other functionals' energies are single points on those structures, with hybrids only where the slab has a gap. A lower pose or path may exist, and only a few sorts of first reaction were searched. On a layer those were up to three sorts at what is left of the surface, and one attack on the inhibitor.", "known_errors": "Such calculations failed our test of whether they predict a measured selectivity. A kinetic rule, which we fixed beforehand, turned their energies into a call of growth on one surface, on the other, or with no selectivity. It was right for 22 of 50 published cases (44%), where always saying “no selectivity” is right for 25. Of the 25 selective cases it got 6 and had 3 backwards, and it called 9 of the other 25 selective. Where all the functionals agreed it was right for 19 of 38. On 24 further cases it got 11, as does that same guess. This tests the slabs, the energies and that rule together, and says nothing of any one energy's accuracy. The simpler comparisons of rates that are given here weren't tested themselves, and neither they nor the methods' agreement should be read as a forecast of whether or where a film grows. Each surface is one small, ideal patch, which is taken to stay as it is. A rate is that of the most reactive site that was found, however scarce, so a face with few such sites can seem as reactive as one with many. Steps, grain boundaries, dirt, later reactions, the precursor's decomposition in the gas and the growth of nuclei are left out, so a ratio of first steps' rates isn't a film's selectivity. This method's transition states missed our check against measurements: r²SCAN+rVV10 put 18 of 19, mostly of small molecules on silicon and metals, lower against the gas than experiments do, and was off by 0.38 eV on average (76% of their mean size, or 3.7 decades in a rate at 250 °C), and rev-vdW-DF2 by 0.30 eV (59%). A second check judged r²SCAN+rVV10's mean errors by pass marks that we fixed beforehand. Its measurements are mostly of small molecules, and its desorptions mostly of weakly bound ones, near 200 K. The 55 free-energy barriers to desorption from metals were 22% off, mostly too high, which passes, but is no better than guessing one value for all (rev-vdW-DF2 was 30% off, mostly too low, and misses). Without Au and Ag r²SCAN+rVV10's error is 32%, which would miss. The 31 on bare oxides and graphite were 18% off, which passes (rev-vdW-DF2 was 29% off, and misses). The 20 prefactors of desorption were 1.5 decades off, mostly too high, which only just passes, but is no better than guessing one value for all. The 16 free-energy barriers to a first reaction on metals were 26% off, mostly too low, which misses (rev-vdW-DF2 was 26% off, mostly too low, and misses). The 14 free-energy barriers to a layer's decomposition on metals were 51% off, mostly too high, which misses, and is no better than guessing one value for all (rev-vdW-DF2 was 50% off, and misses). The worst was four times too high, in a perfect layer that left its fragments no free site, and 3 more layers gave no value. The 10 chances that a precursor reacts at a collision were 4.2 decades off, too high in 8, which misses, and is no better than guessing one value for all (rev-vdW-DF2 was 4.0 decades off, too high in 8, and misses). About half of those references are our estimates from the dose that saturates a face, whereas the calculation is for its best site. The 12 chances that H₂ or CH₄ reacts at a collision with a metal were 1.6 decades off, too high in 12, which passes (rev-vdW-DF2 was 1.0 decades off, too high in 10, and passes). The 43 full layers' densities were 27% off, which misses. On metals the outcome was right for 42 of 43 molecules that react on heating, and 18 of 27 that leave whole, which misses. Another 5 of its slowest cases hadn't ended. No rate was checked for a precursor of Mo, Ru or Hf, on a native oxide, or for any precursor on a layer. The SiO₂ slab isn't in its lowest form. The values here count from the slab as it was prepared, unless they say otherwise.", "definitions": "Energies are electronic ones, in eV, with no zero-point term. A binding energy, a top and a reaction energy count from the surface and the molecule apart, and are negative where they lie lower. A reaction's top is its highest saddle, or what stands in for one, and its products may lie higher still. Its barrier is that top above the whole molecule's bound state, as it's given. No barrier was searched between that state and the gas or a path's start, so the desorption barrier is taken as the binding's size. A reaction's values are those of the site where its path was followed, and its product may lie lower at another. A table of the fastest reaction's rates takes each method's own fastest at each temperature. But on a layer each reaction's way in from the gas was followed too, and gives the top where it's the harder step. A layer's loss counts from the intact layer, with any co-reactant apart. It's that of one of the better-held molecules, so a weaker one may go sooner, and the last ones later. A method that has no value for it is given r²SCAN+rVV10's in the fates. Those and the uptakes are a freshly dosed layer's, before any co-reactant. A star marks what is bound to the surface, and ·H a molecule or ligand that has taken up a hydrogen.", "rates": {"about": "Rates are by transition-state theory, from each named method's energies on r²SCAN+rVV10's structures, with a value for each temperature. The spread is the range of the methods' logarithms. rev-vdW-DF2 and optB88-vdW are close kin, so their agreement shows little. Gases are ideal, with their translation, rigid rotation, symmetry number and spin. Calculated vibrations are r²SCAN+rVV10's harmonic ones, of the whole molecule and of the surface's light atoms that it engages. A small imaginary one counts as real, and any under 50 cm⁻¹ is raised to that. Vibrations from the clean face are r²SCAN+rVV10's harmonic ones for the same sort of state without the inhibitor, so they leave out any entropy that crowding takes. Estimated vibrations come from a rule of ours, which turns a gas's rigid motions into soft vibrations and is fitted to calculated ones, so their prefactors are only typical ones. On 919 calculated states, most of them outside that fit, it misses the free energy's thermal part by 12% on average (about 13-fold in a rate at 280 °C), and by far more with bulky ligands, so it's shifted to match a like calculated state where there is one. Every site is taken to cover 0.2 nm², to match the calculated one, to ignore its neighbours and to trap each molecule that strikes it while it's empty. Desorption follows from that by detailed balance. “At once” marks a constant over kT/h, about 10¹³ s⁻¹, where this theory fails and no spread is given. A reaction's rate is how fast an unreacted site is converted for good, if that were its only reaction. A product can fall back until its by-product leaves, or until a further step uses it up, which is assumed to take a second. Only the time that a site spends unreacted is counted, so a rate can exceed that step's. A layer's group that leaves as a molecule counts as lost only once it's in the gas. An H atom that splits off an arriving molecule on a metal is assumed not to return. The rate includes the wait for a molecule, so it can't exceed the collisions, and methods that all reach that limit may still differ on the barrier. Tunnelling, other conformers and a weakly bound molecule's free gliding are left out, so the spread isn't the whole error. These are single steps on an ideal face, and not rates of growth.", "celsius": [150, 250, 350], "pressures_Pa": {"precursor": 10, "inhibitor": 100, "co-reactant": 100}}, "surfaces": {"Cu(111)": {"is": "bare Cu(111)", "work_function_eV": {"r²SCAN+rVV10": 4.93}}, "SiO₂": {"is": "amorphous SiO₂ with 4.1 OH per nm²", "note": "This is one patch of 1.5 nm² of one glass, whose sites differ from each other and from other patches'. It has strained small rings, and hollows about 5 Å deep.", "slab's_band_edges_from_the_vacuum_eV": {"r²SCAN+rVV10": {"highest_filled": -8.15, "lowest_empty": -1.93}, "HSE06-D3(BJ)": {"highest_filled": -9.09, "lowest_empty": -1.75}}}}, "precursor_on_the_clean_surfaces": {"Cu(111)": {"cell": "0.88 nm², 64 atoms before the gas, 4×4 k-points and 510 eV", "whole_molecule": {"held_by": "4 bonds between its Hf and the face's Cu and 3 bonds between its Cl and the face's Cu", "shortest_distances_Å": {"its Hf to the face's Cu": 2.51, "its Cl to the face's Cu": 2.43}, "its_most_stretched_bond": "Hf–Cl, by 8%", "bader_charge_of_the_bound_molecule_e": -0.3, "binding_energy_eV": {"r²SCAN+rVV10": -1.24, "rev-vdW-DF2": -0.72, "optB88-vdW": -0.78, "spread": "0.52 eV (42%)"}, "vibrations": "calculated", "desorption": {"log10_prefactor_per_second_at_250_C": 16.5, "log10_rate_constant_per_second": {"r²SCAN+rVV10": [3.0, 5.6, 7.4], "rev-vdW-DF2": [9.2, 10.6, 11.6], "optB88-vdW": [8.5, 10.1, 11.1], "spread": [6.2, 5.0, 4.2]}}}, "fastest_reaction_by_r²SCAN+rVV10_at_250_C": {"equation": "HfCl₄ → HfCl₃* + Cl*", "doubts": ["Some of these results are doubtful; see the notes after them."], "sort": "scission of its Hf–Cl bond", "lengths_at_its_top_Å": {"Hf–Cl, parting": 2.95}, "bader_charge_of_the_gas's_atoms_at_its_end_e": -0.21, "reaction_energy_eV": {"r²SCAN+rVV10": -1.19, "rev-vdW-DF2": -0.71, "optB88-vdW": -0.77, "spread": "0.48 eV (40%)"}, "vibrations": "calculated", "log10_prefactor_per_second_at_250_C": 12.8, "notes_on_the_results": {"doubts": ["By r²SCAN+rVV10 at 250 °C its product mostly falls back, so its rate rests on the assumed further step, and would be higher if that is quicker, as when its parts move apart on the metal or one of them desorbs."]}}}, "SiO₂": {"cell": "1.45 nm², 101 atoms before the gas, 1×1 k-points and 540 eV", "whole_molecule": {"held_by": "2 bonds between its Hf and the face's O and 2 hydrogen bonds between its Cl and the face's H", "shortest_distances_Å": {"its Hf to the face's O": 2.32, "its Cl to the face's H": 2.36}, "its_most_stretched_bond": "Hf–Cl, by 6%", "bader_charge_of_the_bound_molecule_e": -0.04, "binding_energy_eV": {"r²SCAN+rVV10": -1.32, "rev-vdW-DF2": -1.03, "optB88-vdW": -1.28, "HSE06-D3(BJ)": -1.36, "ωB97M-V": -1.44, "spread": "0.41 eV (31%)"}, "vibrations": "calculated", "desorption": {"log10_prefactor_per_second_at_250_C": 17.4, "log10_rate_constant_per_second": {"r²SCAN+rVV10": [3.0, 5.7, 7.6], "rev-vdW-DF2": [6.4, 8.5, 9.9], "optB88-vdW": [3.5, 6.2, 8.0], "HSE06-D3(BJ)": [2.5, 5.4, 7.3], "ωB97M-V": [1.6, 4.6, 6.7], "spread": [4.8, 3.9, 3.2]}}}, "fastest_reaction_by_r²SCAN+rVV10_at_250_C": {"equation": "O–H* + HfCl₄ → O–HfCl₃* + HCl", "sort": "exchange of its Cl with the face's O–H", "lengths_at_its_top_Å": {"O–H, parting": 1.39, "H–Cl, forming": 1.43, "Hf–O, forming": 2.1}, "reaction_energy_with_the_by_product_in_the_gas_eV": {"r²SCAN+rVV10": -0.56, "rev-vdW-DF2": -0.43, "optB88-vdW": -0.59, "HSE06-D3(BJ)": -0.66, "ωB97M-V": -0.67, "spread": "0.24 eV (43%)"}, "desorption_barrier_of_the_by_product_eV": {"r²SCAN+rVV10": 0.5, "rev-vdW-DF2": 0.4, "optB88-vdW": 0.49, "HSE06-D3(BJ)": 0.43, "ωB97M-V": 0.49, "spread": "0.10 eV (20%)"}, "vibrations": "calculated", "log10_prefactor_per_second_at_250_C": 12.5}}}, "inhibitor_on_the_clean_surfaces": {"Cu(111)": {"cell": "0.88 nm², 64 atoms before the gas, 4×4 k-points and 510 eV", "whole_molecule": {"held_by": "1 bond between its N and the face's Cu", "shortest_distances_Å": {"its N to the face's Cu": 2.02}, "bader_charge_of_the_bound_molecule_e": 0.04, "binding_energy_eV": {"r²SCAN+rVV10": -0.95, "rev-vdW-DF2": -0.75, "optB88-vdW": -0.8, "spread": "0.20 eV (21%)"}, "vibrations": "calculated", "desorption": {"log10_prefactor_per_second_at_250_C": 16.5, "log10_rate_constant_per_second": {"r²SCAN+rVV10": [6.3, 8.3, 9.6], "rev-vdW-DF2": [8.7, 10.2, 11.2], "optB88-vdW": [8.1, 9.7, 10.8], "spread": [2.4, 1.9, 1.6]}}}, "fastest_reaction_by_r²SCAN+rVV10_at_250_C": {"equation": "triazole → C₂H₂N₃* + H*, by N–H scission", "doubts": ["Some of these results are doubtful; see the notes after them."], "sort": "scission of its N–H bond", "lengths_at_its_top_Å": {"N–H, parting": 1.47}, "bader_charge_of_the_gas's_atoms_at_its_end_e": -0.87, "reaction_energy_eV": {"r²SCAN+rVV10": -1.24, "rev-vdW-DF2": -0.82, "optB88-vdW": -0.85, "spread": "0.42 eV (34%)"}, "vibrations": "calculated", "log10_prefactor_per_second_at_250_C": 13.0, "notes_on_the_results": {"doubts": ["By r²SCAN+rVV10 at 250 °C its H could return within a second, so its rate holds only if that H is carried off."]}}, "other_reactions": [{"equation": "triazole → C₂H₂N₃* + H*, by C–H scission", "r²SCAN+rVV10": {"reaction_energy_eV": -0.9}}, {"equation": "triazole → C₂H₃N₃*, with its ring open", "doubts": ["Some of these results are doubtful; see the notes after them."], "r²SCAN+rVV10": {"reaction_energy_eV": -1.31}, "notes_on_the_results": {"doubts": ["Its reaction energy is that of a lower form of the product, to which no way was calculated."]}}]}, "SiO₂": {"cell": "1.45 nm², 101 atoms before the gas, 1×1 k-points and 540 eV", "whole_molecule": {"held_by": "2 hydrogen bonds between its N and the face's H and 1 hydrogen bond between its H and the face's O", "shortest_distances_Å": {"its N to the face's H": 1.81, "its H to the face's O": 1.92}, "bader_charge_of_the_bound_molecule_e": 0.07, "binding_energy_eV": {"r²SCAN+rVV10": -1.26, "rev-vdW-DF2": -1.18, "optB88-vdW": -1.33, "HSE06-D3(BJ)": -1.24, "ωB97M-V": -1.26, "spread": "0.15 eV (12%)"}, "vibrations": "calculated", "desorption": {"log10_prefactor_per_second_at_250_C": 17.3, "log10_rate_constant_per_second": {"r²SCAN+rVV10": [3.5, 6.2, 7.9], "rev-vdW-DF2": [4.5, 6.9, 8.6], "optB88-vdW": [2.6, 5.4, 7.3], "HSE06-D3(BJ)": [3.8, 6.4, 8.1], "ωB97M-V": [3.5, 6.2, 8.0], "spread": [1.9, 1.5, 1.3]}}}, "fastest_reaction_by_r²SCAN+rVV10_at_250_C": {"equation": "OH* + triazole → C₂H₂N₃* + H₂O", "sort": "condensation of its N–H with the face's O–H group", "lengths_at_its_top_Å": {"N–H, parting": 1.01, "Si–O, parting": 1.68, "H–O, forming": 2.32, "Si–N, forming": 2.07}, "reaction_energy_with_the_by_product_in_the_gas_eV": {"r²SCAN+rVV10": 0.5, "rev-vdW-DF2": 0.46, "optB88-vdW": 0.4, "HSE06-D3(BJ)": 0.43, "ωB97M-V": 0.46, "spread": "0.10 eV (20%)"}, "desorption_barrier_of_the_by_product_eV": {"r²SCAN+rVV10": 0.73, "rev-vdW-DF2": 0.71, "optB88-vdW": 0.74, "HSE06-D3(BJ)": 0.73, "ωB97M-V": 0.67, "spread": "0.07 eV (10%)"}, "vibrations": "calculated", "log10_prefactor_per_second_at_250_C": 11.4}, "other_reactions": [{"equation": "triazole → C₂H₂N₃* + H*, by N–H scission, opening one of the face's Si–O bonds", "r²SCAN+rVV10": {"reaction_energy_eV": -0.12}, "notes_on_the_results": {"doubts": ["At 250 °C its product mostly falls back."]}}]}}, "inhibitor_layers": {"Cu(111)": {"form": "a layer of C₂H₂N₃ from triazole, held by N–Cu bonds (triazole → C₂H₂N₃* + ½ H₂)", "molecules_in_the_cell": 8, "molecules_per_nm2": 5.4, "height_Å": 3.9, "bonds_to_the_face": {"N–Cu": {"for_each_molecule": 2.4, "mean_Å": 2.02}}, "share_of_the_face_hidden_from_above": 0.95, "widest_opening_from_above_Å": 0.9, "widest_opening_with_one_missing_Å": 1.5, "energy_of_adding_the_first_eV": {"r²SCAN+rVV10": -0.91, "rev-vdW-DF2": -0.66, "optB88-vdW": -0.74, "spread": "0.25 eV (27%)"}, "loss_by_H₂O": {"equation": "C₂H₂N₃* + H₂O → triazole + OH*", "doubts": ["An estimate of a top's vibrations is raised by 0.13 eV at 500 K, which is the median excess of the calculated ones in like losses.", "Some of these results are doubtful; see the notes after them."], "reaction_energy_with_the_by_product_in_the_gas_eV": {"r²SCAN+rVV10": 0.63, "rev-vdW-DF2": 0.47, "optB88-vdW": 0.52, "spread": "0.16 eV (25%)"}, "vibrations": "calculated and estimated", "log10_rate_per_molecule_per_second": {"r²SCAN+rVV10": [0.1, 1.4, 2.2], "rev-vdW-DF2": [0.9, 1.3, 1.6], "optB88-vdW": [1.2, 1.7, 2.0], "spread": [1.1, 0.4, 0.6]}, "notes_on_the_results": {"doubts": ["A constrained structure stands in for its transition state, so its rate is rough.", "This is of H₂O's binding. The face has rearranged under the bound molecule, in that 2 of its Cu–N bonds parted. The binding includes that, and no barrier to it was searched for.", "The layer is crowded, in that its weakest molecule gains 0.3 eV less than a lone one in r²SCAN+rVV10. Any one molecule's loss can relieve that, so a fast loss may only thin the layer."]}}}, "SiO₂": {"form": "a layer of C₂H₂N₃ from triazole, held by N–Si bonds, in place of some of the face's OH (triazole + OH* → C₂H₂N₃* + H₂O)", "molecules_in_the_cell": 5, "molecules_per_nm2": 3.4, "height_Å": 2.0, "bonds_to_the_face": {"N–Si": {"for_each_molecule": 1.0, "mean_Å": 1.75}}, "hydrogen_bonds": {"the face's O–H to its N": {"for_each_molecule": 0.2, "mean_Å": 1.77}}, "share_of_the_face_hidden_from_above": 0.66, "widest_opening_from_above_Å": 3.5, "widest_opening_with_one_missing_Å": 3.4, "face's_protons_left_in_the_cell": {"O–H": 1}, "energy_of_adding_the_first_eV": {"r²SCAN+rVV10": 0.08, "rev-vdW-DF2": 0.05, "optB88-vdW": -0.01, "HSE06-D3(BJ)": 0.02, "ωB97M-V": 0.09, "spread": "0.10 eV"}, "loss_by_heat": {"equation": "C₂H₂N₃* + H* → triazole", "doubts": ["Some of these results are doubtful; see the notes after them."], "reaction_energy_with_the_by_product_in_the_gas_eV": {"r²SCAN+rVV10": 2.02, "rev-vdW-DF2": 1.86, "optB88-vdW": 2.08, "HSE06-D3(BJ)": 1.97, "ωB97M-V": 2.05, "spread": "0.22 eV (11%)"}, "vibrations": "calculated", "log10_rate_per_molecule_per_second": {"r²SCAN+rVV10": [-5.5, -1.1, 1.9], "rev-vdW-DF2": [-3.6, 0.4, 3.2], "optB88-vdW": [-6.2, -1.7, 1.4], "HSE06-D3(BJ)": [-4.9, -0.6, 2.3], "ωB97M-V": [-5.9, -1.4, 1.6], "spread": [2.6, 2.1, 1.8]}, "notes_on_the_results": {"doubts": ["Another proposed path, which might be lower, came to nothing in DFT.", "The step C₂H₂N₃* + H* → triazole uses up a cell's 1 remaining acidic H, so by itself it can take at most 1 of its 5 molecules, and only thins the layer.", "The layer is crowded, in that its weakest molecule gains 0.6 eV less than a lone one in r²SCAN+rVV10. Any one molecule's loss can relieve that, so a fast loss may only thin the layer."]}}, "notes_on_the_results": {"doubts": ["By r²SCAN+rVV10 this form wouldn't be taken up in 100 s at 100 Pa and then stay for a second, between 100 and 300 °C, so the layer may not form.", "At 200 °C, with the inhibitor at 100 Pa and what it gives off at 0.1 Pa, this layer's free energy is about 1.7 eV a cell above that of a layer of 1 molecule, by r²SCAN+rVV10 and a lone molecule's thermal terms. So it would fill only with more of the inhibitor, or less of that gas."]}}}, "precursor_on_a_full_layer": {"Cu(111)": {"cell": "1.48 nm², with 164 atoms in the slab and its layer, 2×2 k-points and a cutoff of 510 eV", "whole_molecule": {"held_by": "bonding of its Hf to an inhibitor's N", "shortest_distances_Å": {"its Hf to an inhibitor's N": 2.41}, "height_of_its_Hf_above_the_undisturbed_layer's_highest_heavy_atom_Å": 1.9, "bader_charge_of_the_bound_molecule_e": -0.08, "binding_energy_eV": {"r²SCAN+rVV10": -1.67, "rev-vdW-DF2": -1.48, "optB88-vdW": -1.7, "spread": "0.22 eV (13%)"}, "vibrations": "estimated", "desorption": {"log10_prefactor_per_second_at_250_C": 16.8, "log10_rate_constant_per_second": {"r²SCAN+rVV10": [-2.4, 1.3, 3.8], "rev-vdW-DF2": [0.0, 3.2, 5.4], "optB88-vdW": [-2.7, 1.1, 3.6], "spread": [2.7, 2.1, 1.8]}}}}, "SiO₂": {"note": "These take the layer as given, though r²SCAN+rVV10 doesn't show it to stay at 150 or 250 or 350 °C.", "cell": "1.45 nm², with 126 atoms in the slab and its layer, 1×1 k-points and a cutoff of 540 eV", "whole_molecule": {"held_by": "bonding of its Hf to an inhibitor's N", "shortest_distances_Å": {"its Hf to an inhibitor's N": 2.4}, "height_of_its_Hf_above_the_undisturbed_layer's_highest_heavy_atom_Å": 0.6, "bader_charge_of_the_bound_molecule_e": -0.09, "binding_energy_eV": {"r²SCAN+rVV10": -1.59, "rev-vdW-DF2": -1.34, "optB88-vdW": -1.55, "HSE06-D3(BJ)": -1.56, "ωB97M-V": -1.74, "spread": "0.40 eV (25%)"}, "vibrations": "estimated", "desorption": {"log10_prefactor_per_second_at_250_C": 18.0, "log10_rate_constant_per_second": {"r²SCAN+rVV10": [-1.0, 2.6, 5.1], "rev-vdW-DF2": [1.9, 5.0, 7.1], "optB88-vdW": [-0.5, 3.0, 5.4], "HSE06-D3(BJ)": [-0.6, 2.9, 5.3], "ωB97M-V": [-2.9, 1.1, 3.8], "spread": [4.8, 3.9, 3.3]}}}, "fastest_reaction_by_r²SCAN+rVV10_at_250_C": {"equation": "[C₂H₂N₃]* + HfCl₄ → Cl* + [C₂H₂N₃]HfCl₃, where the inhibitor's group is in square brackets", "doubts": ["Some of these results are doubtful; see the notes after them."], "sort": "an attack at the N that anchors the inhibitor, with a ligand going to the face's Si", "lengths_at_its_top_Å": {"Hf–Cl, parting": 2.76, "N–Si, parting": 2.5, "Hf–N, forming": 2.45, "Cl–Si, forming": 2.13}, "reaction_energy_with_the_by_product_in_the_gas_eV": {"r²SCAN+rVV10": 0.23, "rev-vdW-DF2": 0.23, "optB88-vdW": 0.34, "HSE06-D3(BJ)": 0.21, "ωB97M-V": 0.25, "spread": "0.13 eV (57%)"}, "desorption_barrier_of_the_by_product_eV": {"r²SCAN+rVV10": 0.86, "rev-vdW-DF2": 0.79, "optB88-vdW": 1.1, "HSE06-D3(BJ)": 1.0, "ωB97M-V": 0.96, "spread": "0.31 eV (36%)"}, "vibrations": "estimated", "log10_prefactor_per_second_at_250_C": 13.1, "notes_on_the_results": {"doubts": ["Its saddle is so flat that the precursor's and the reacting atoms' vibrations show no unstable mode, so it may be only a shoulder."]}}, "other_reactions": [{"equation": "O–H* + HfCl₄ → O–HfCl₃* + HCl", "r²SCAN+rVV10": {"reaction_energy_with_the_by_product_in_the_gas_eV": 0.4}}]}}, "precursor_on_a_layer_with_one_molecule_missing": {"Cu(111)": {"cell": "1.48 nm², with 157 atoms in the slab and its layer, 2×2 k-points and a cutoff of 510 eV", "doubts": ["Some of these results are doubtful; see the notes after them."], "not_searched": ["No further reaction was searched, since in the learned potential the precursor reacts freely with the face itself."], "whole_molecule": {"held_by": "bonding of its Hf to an inhibitor's N and bonding of its Cl to the face's Cu", "shortest_distances_Å": {"its Cl to the face's Cu": 2.43, "its Hf to an inhibitor's N": 2.33}, "height_of_its_Hf_above_the_undisturbed_layer's_highest_heavy_atom_Å": 0.8, "bader_charge_of_the_bound_molecule_e": -0.01, "binding_energy_eV": {"r²SCAN+rVV10": -1.92, "rev-vdW-DF2": -1.46, "optB88-vdW": -1.69, "spread": "0.46 eV (24%)"}, "vibrations": "estimated", "desorption": {"log10_prefactor_per_second_at_250_C": 16.8, "log10_rate_constant_per_second": {"r²SCAN+rVV10": [-5.2, -1.0, 1.8], "rev-vdW-DF2": [0.2, 3.4, 5.6], "optB88-vdW": [-2.6, 1.1, 3.6], "spread": [5.4, 4.4, 3.8]}}}, "fastest_reaction_by_r²SCAN+rVV10_at_250_C": {"equation": "HfCl₄ → HfCl₃* + Cl*", "doubts": ["Some of these results are doubtful; see the notes after them."], "sort": "scission of its Hf–Cl bond", "lengths_at_its_top_Å": {"Hf–Cl, parting": 3.18}, "reaction_energy_eV": {"r²SCAN+rVV10": -1.76, "rev-vdW-DF2": -1.4, "optB88-vdW": -1.6, "spread": "0.36 eV (20%)"}, "vibrations": "from the clean face and estimated", "log10_prefactor_per_second_at_250_C": 13.1, "notes_on_the_results": {"doubts": ["By r²SCAN+rVV10 at 250 °C its product mostly falls back, so its rate rests on the assumed further step, and would be higher if that is quicker, as when its parts move apart on the metal or one of them desorbs.", "The search moved inhibitors by up to 1.7 Å across the face, and the energies include that. No barrier to those moves was calculated, so the layer may block more than this shows."]}}, "notes_on_the_results": {"doubts": ["The search moved inhibitors by up to 2.5 Å across the face, and the energies include that. No barrier to those moves was calculated, so the layer may block more than this shows."]}}, "SiO₂": {"note": "These take the layer as given, though r²SCAN+rVV10 doesn't show it to stay at 150 or 250 or 350 °C.", "cell": "1.45 nm², with 121 atoms in the slab and its layer, 1×1 k-points and a cutoff of 540 eV", "whole_molecule": {"held_by": "bonding of its Hf to an inhibitor's N", "shortest_distances_Å": {"its Hf to an inhibitor's N": 2.4}, "height_of_its_Hf_above_the_undisturbed_layer's_highest_heavy_atom_Å": 0.5, "bader_charge_of_the_bound_molecule_e": -0.11, "binding_energy_eV": {"r²SCAN+rVV10": -1.69, "rev-vdW-DF2": -1.46, "optB88-vdW": -1.65, "HSE06-D3(BJ)": -1.71, "ωB97M-V": -1.81, "spread": "0.35 eV (21%)"}, "vibrations": "estimated", "desorption": {"log10_prefactor_per_second_at_250_C": 18.6, "log10_rate_constant_per_second": {"r²SCAN+rVV10": [-1.2, 2.6, 5.1], "rev-vdW-DF2": [1.4, 4.7, 7.0], "optB88-vdW": [-0.8, 2.9, 5.4], "HSE06-D3(BJ)": [-1.5, 2.4, 5.0], "ωB97M-V": [-2.7, 1.4, 4.2], "spread": [4.1, 3.3, 2.8]}}}, "fastest_reaction_by_r²SCAN+rVV10_at_250_C": {"equation": "O–H* + HfCl₄ → O–HfCl₃* + HCl", "sort": "exchange of its Cl with the face's O–H", "lengths_at_its_top_Å": {"O–H, parting": 1.04, "H–Cl, forming": 1.76, "Hf–O, forming": 2.35}, "reaction_energy_with_the_by_product_in_the_gas_eV": {"r²SCAN+rVV10": -1.07, "rev-vdW-DF2": -0.88, "optB88-vdW": -1.05, "HSE06-D3(BJ)": -1.12, "ωB97M-V": -1.25, "spread": "0.37 eV (35%)"}, "desorption_barrier_of_the_by_product_eV": {"r²SCAN+rVV10": 0.45, "rev-vdW-DF2": 0.4, "optB88-vdW": 0.52, "HSE06-D3(BJ)": 0.47, "ωB97M-V": 0.42, "spread": "0.12 eV (27%)"}, "vibrations": "calculated and from the clean face and estimated", "log10_prefactor_per_second_at_250_C": 13.1}, "other_reactions": [{"equation": "[C₂H₂N₃]* + HfCl₄ → Cl* + [C₂H₂N₃]HfCl₃, where the inhibitor's group is in square brackets", "r²SCAN+rVV10": {"reaction_energy_with_the_by_product_in_the_gas_eV": 0.23}}]}}, "comparison": {"about": "These are calculated steps on ideal slabs, and no forecast of whether or where a film grows, even where the methods agree. A rule that we built on such steps called 22 of 50 published cases of selective deposition rightly (44%), where always saying “no selectivity” gets 25. What follows comes from the same states as the rates above. The precursor's uptake is how often an empty site gains it for at least a second. Where the bound molecule stays that long, every collision is assumed to count, less any that a calculated saddle before that state turns back. Otherwise it's the collisions times the chance of its likeliest reaction that leaves its central atom there. It has a range where a product can fall back or carry that atom off, or where the whole molecule, if it ignored its neighbours, would fill most sites but leaves within a second, as the further step that uses that state up takes a second or no time. Where r²SCAN+rVV10 has a by-product leave within that second, its calculated exit is the further step, and gives no range. By our own criterion the inhibitor stays where a lone molecule takes the layer's form within 100 s at 100 Pa, and then can't return to the gas within a second. A form that loses an H to a metal, or an acidic one to a bare metallic nitride's N or a metal's adsorbed O (whose hop to the metal is assumed), stays instead unless it's over 0.2 eV uphill in free energy, with that H adsorbed or gone as H₂ at 0.1 Pa, and always where we lack the H's energy. The layer is then taken to be complete, unless heat removes one of its molecules, or takes one over the top of a scission on a metal (other than a β hydrogen's), within a second, which may only thin it, and the precursor then has no rate. Nor has it where a form that wouldn't last crosses such a top, or loses one of two fragments other than H, sooner than it returns to the gas. Otherwise, where no form stays the surface is taken to be clean, though a few molecules may still break there, and where only another form does, whose layer wasn't calculated, the precursor has no rate. A layer is full by our own cut-off on what a further molecule gains, and a missing molecule's site is as it was before the inhibitor came. Further bonds, cross-links and reactions of a molecule's leftover ligands are left out, and only a few sorts of loss were searched. A form that has given off a by-product is assumed not to return, though on a hydroxylated oxide it might, by taking a neighbouring OH's proton.", "the_inhibitor's_fate": {"Cu(111)": {"note": "These leave out its decomposition, which has no calculated rate.", "r²SCAN+rVV10": ["stays unless it decomposes", "stays unless it decomposes", "stays unless it decomposes"], "rev-vdW-DF2": ["stays but may not fill its layer", "stays but may not fill its layer", "stays but may not fill its layer"], "optB88-vdW": ["stays unless it decomposes", "stays but may not fill its layer", "stays but may not fill its layer"]}, "SiO₂": {"r²SCAN+rVV10": ["reacts too slowly to stay", "reacts too slowly to stay", "reacts too slowly to stay"], "rev-vdW-DF2": ["reacts too slowly to stay", "reacts too slowly to stay", "reacts too slowly to stay"], "optB88-vdW": ["reacts too slowly to stay", "reacts too slowly to stay", "is thinned by heat"], "HSE06-D3(BJ)": ["reacts too slowly to stay", "reacts too slowly to stay", "reacts too slowly to stay"], "ωB97M-V": ["reacts too slowly to stay", "reacts too slowly to stay", "reacts too slowly to stay"]}}, "log10_of_the_precursor's_uptake_on_Cu(111)_over_that_on_SiO₂": {"without the inhibitor": {"r²SCAN+rVV10": ["-3.0 to 0.0", "-5.5 to 0.0", "-7.1 to 0.0"], "rev-vdW-DF2": ["-8.7 to 0.1", "-9.8 to 0.4", "-10.1 to 0.9"], "optB88-vdW": ["-8.1 to 0.0", "-9.6 to 0.0", "-10.5 to 0.0"], "spread": [5.7, 4.3, 3.4]}}, "at_250_C": {"the inhibitor": "By r²SCAN+rVV10, on Cu(111) the inhibitor stays unless it decomposes, and on SiO₂ it reacts too slowly to stay. On Cu(111) the layer's form lasts only if the H that it loses is carried off. On Cu(111) H₂O removes a better-held molecule of the layer in very roughly 10^-1 s (C₂H₂N₃* + H₂O → triazole + OH*, +0.6 eV), which may only thin it, as it's crowded. What that leaves can differ from the calculated gap. On Cu(111) no rate is given for the layer's loss by heat. On SiO₂ the inhibitor would react in about 10^2.8 s, so a longer dose or a slightly lower barrier would leave some of it.", "without the inhibitor": "By r²SCAN+rVV10, on Cu(111) the precursor is taken up by reacting (HfCl₄ → HfCl₃* + Cl*), at about 10^-1 s⁻¹, or at about 10^4 s⁻¹ if that product, which can fall back, is used up at once. On SiO₂ the precursor is taken up by reacting (O–H* + HfCl₄ → O–HfCl₃* + HCl), at about 10^4 s⁻¹. Its calculated uptake is left undecided between the two by all 3 methods."}}, "run_times": {"about": "Measured hours of all the calculations that this pair draws on, most of which other records share. A card is a GPU.", "programs": ["dft", "dft", "PET-MAD-S 1.6.0", "dft-python", "simple-dftd3 1.7"], "r²SCAN+rVV10": {"core_hours": 1116.03}, "rev-vdW-DF2": {"core_hours": 139.11}, "optB88-vdW": {"core_hours": 154.33}, "HSE06-D3(BJ)": {"core_hours": 57.79, "card_hours": 0.08}, "ωB97M-V": {"core_hours": 115.12, "card_hours": 0.15}, "searches, and other runs": {"core_hours": 640.29, "card_hours": 0.28}}}